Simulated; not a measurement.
{"formula": "Rh5Zn2SiB2", "space_group": "P4/mbm", "property": "optical response and colour of a metal", "method": {"name": "r²SCAN", "program": "dft", "known_error": "In our tests on 21 metals, its reflectance near 633 nm missed the measured one by 4 percentage points in the median, but by 19 to 28 in copper, TiN and AuAl₂, and in an earlier test by 38 in VN."}, "notes": ["The spectrum is that of independent particles, without local fields or spin–orbit coupling. The free electrons' damping isn't calculated, but taken as 0.1 eV. The transitions between bands are smeared by 0.1 eV, and their lifetimes, which would smooth peaks and dips, are left out.", "A reflectance is a flat surface's at normal incidence, and the colour is that of its mirror reflection in daylight. They and ε are means over polarisations. The film is free-standing and has that mean ε, and the sunlight is AM1.5G. The sphere is far smaller than the wavelength, and a value for a range is a mean over photon energy.", "The lowest plasmon is taken as the first energy at which ε₁ rises through zero with an ε₂ under 2, or under 5 if that zero is sharp. The strongest peak of energy loss can lie far higher. Over 8 eV ε₁ often grazes zero, so the plasmon can be many eV wide, and another zero could have counted. Its energy hasn't been tested against measurement."], "values": {"unscreened_plasma_energy_of_free_electrons_eV": 2.98, "least_unscreened_plasma_energy_over_polarisations_eV": 2.56, "polarisation_of_plasmon_and_onset": "along c", "lowest_plasmon_eV": 21.46, "interband_onset_eV": null, "reflectance_percent": {"450 nm": 46, "550 nm": 48, "633 nm": 50, "650 nm": 51}, "permittivity_at_633_nm": {"ε1": 3.5, "ε2": 18}, "interband_ε2": {"0.5 eV": 40, "0.75 eV": 35, "1 eV": 38, "1.25 eV": 27, "1.5 eV": 21, "2 eV": 18, "3 eV": 12, "5 eV": 8.6}, "colour_CIELAB": {"L*": 75, "a*": 2, "b*": 2, "C*": 3}, "sunlight_absorbed_by_an_opaque_piece_percent": 47, "daylight_through_a_10_nm_film_percent": 27, "width_of_hyperbolic_range_eV": 0.0, "absorption_of_a_small_sphere_in_water_um2_per_um3": {"400 to 700 nm": 15, "700 to 1350 nm": 5.4}, "mean_interband_ε2_from_800_to_2500_nm": 32}, "structure": {"cell": {"a": 9.219, "c": 2.838}, "sites": [["Rh", "2c", 0, 0.5, 0.5], ["Rh", "8j", 0.0775, 0.2062, 0.5], ["Zn", "4g", 0.1736, 0.6736, 0], ["Si", "2a", 0, 0, 0], ["B", "4g", 0.373, 0.873, 0]], "relaxed_in": "r²SCAN", "starting_structure": "a calculated one from the Alexandria database"}, "ground_state": {"method": "r²SCAN", "program": "dft", "energy_above_hull_meV_per_atom": 28, "magnetic_order": "none"}, "notes_on_the_results": {"notes": ["The free electrons' plasma energy is 2.98 eV (2.6 across c and 3.7 along c). The plasmon is given for light polarised along c, where the crystal conducts best. That polarisation's ε₁ first rises through zero at 0.74 eV, but with an ε₂ of 28 that is too damped to count as a plasmon. The lowest zero that is sharp, or has little loss, is the plasmon at 21.46 eV.", "Up to 8 eV, the mean ε₂ of the transitions between bands has a local peak of 10 at 7.0 eV. For light polarised along c, the ε₂ of the transitions between bands is already over 1 at 0.3 eV, the lowest energy that is looked at, so no onset is given. A clear window, in which it stays under 1 just above the plasmon, is looked for only where the plasmon lies under 5 eV.", "At 633 nm, by axis, ε is 6.3 + 20i across c and −2.0 + 15i along c. Depending on the polarisation, it reflects 50% across c and 52% along c, a contrast of 2 points.", "The absorption of a small sphere of it in water has no strong, clear peak between 0.5 and 5 eV, but rises to 44 μm² per μm³ by 5 eV. The sphere's plasmon needs ε₁ near −3.5 and a small ε₂.", "From 1.35 eV to 2.17 eV, ε₁ is negative for one polarisation and positive for another, and that is the widest of several such stretches. But to count as hyperbolic it has to be larger in size than ε₂ in both, and no such range is 0.05 eV wide. Within that stretch it comes nearest at 1.76 eV, where ε is 6.0 + 19i across c and −3.5 + 19i along c."]}, "run_times": {"this_property": ["r²SCAN single point with independent-particle optics (20 atoms, 256 k-points, 249 bands, k·p interpolation between the k-points): 6.8 min on 4 vCPUs (Intel Xeon)."]}}